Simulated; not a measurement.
{"formula": "LaZn2PN4", "space_group": "I-42m", "property": "effective masses", "method": {"name": "r²SCAN without spin–orbit coupling or phonons, as the bare bands' conductivity masses, averaged over each edge's carriers at 300 K", "program": "The DFT code and BoltzTraP2 26.3.1", "known_error": "In our tests against HSE06 with spin–orbit coupling, r²SCAN's mean masses were 8% off for the electrons of 12 semiconductors and 13% off for the holes of nine, which were mostly too light."}, "notes": ["A carrier's mass is the harmonic mean over directions.", "The distance to the next band is the least at one k-point, among the states within 0.1 eV of the edge.", "Coordinates of k are in the reciprocal axes of the conventional cell.", "The remaining notes are on the crystal's structure and ground state.", "The gap in r²SCAN is typically 20 to 30% too narrow, by our tests."], "values": {"electron_mass_mₑ": 0.35, "electron_masses_by_direction_mₑ": {"in the ab plane": 0.34, "along c": 0.38}, "electron_density_of_states_mass_mₑ": 0.34, "effective_density_of_conduction_states_at_300_K_per_cm3": 4.9e+18, "conduction_bottom_at": "Γ", "distance_to_the_next_conduction_band_eV": 1.47, "hole_mass_mₑ": 0.89, "hole_masses_by_direction_mₑ": {"in the ab plane": 0.93, "along c": 0.83}, "hole_density_of_states_mass_mₑ": 1.4, "effective_density_of_valence_states_at_300_K_per_cm3": 4.1e+19, "valence_top_at": "zone-boundary point k = (0.5, 0.5, 0)", "distance_to_the_next_valence_band_eV": 0.93}, "structure": {"cell": {"a": 5.23, "c": 6.98}, "sites": [["La", "2a", 0, 0, 0], ["Zn", "4d", 0, 0.5, 0.25], ["P", "2b", 0, 0, 0.5], ["N", "8i", 0.1849, 0.1849, 0.3655]], "relaxed_in": "r²SCAN", "starting_structure": "a calculated one from the Alexandria database"}, "ground_state": {"method": "r²SCAN", "program": "dft", "energy_above_hull_meV_per_atom": 0, "magnetic_order": "none"}, "run_times": {"this_property": ["r²SCAN single point with band energies, 4 runs (8 atoms, 5×5×5 k-mesh): from 5 s (bands at 29 k-points) to 15 s (bands at 256 k-points) on 4 vCPUs (AMD EPYC), summing to 41 s.", "r²SCAN single point with band energies, 2 runs (8 atoms, 5×5×5 k-mesh, bands at 320 k-points): 6 to 8 s each on 16 vCPUs (AMD EPYC).", "BoltzTraP2, band interpolation and Boltzmann transport (8 atoms, 2 bands, 574 irreducible k-points): 23 s on 4 vCPUs (Intel Xeon).", "Together these used 8.0 vCPU-minutes."]}}